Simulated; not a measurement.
{"reaction": "W(NEt2)5 → WH(NEt2)4 + EtN=CHMe", "what": "β-Hydride elimination from NEt2 in pentakis(diethylamido)tungsten, in the gas", "ligands": {"NEt2": "diethylamido"}, "about": "Each species is calculated as one uncharged molecule in vacuum, in its lowest form found, whatever its form in a real solid, liquid or vapour. Molecules are chosen to fill series, and some have never been made.", "series": ["β-Hydride elimination from NEt2 in M(NEt2)5, in the gas", "β-Hydride elimination from X in WX5, in the gas"], "method": {"program": "The DFT code, in Gaussian basis sets, with all electrons and scalar relativity (X2C).", "structures": "Shapes, conformers and spins were searched with the learned potential OrbMol-v2. The lowest few of each spin were then relaxed in PBE0-D3(BJ), which also gave the harmonic vibrations. That used x2c-TZVPPall on C and H, and the energies' basis on other atoms.", "energies": "Single points on those structures, each with a search for lower electronic states, in x2c-TZVPPall (quadruple zeta from K on) with added diffuse functions, and with no counterpoise correction. Open shells are unrestricted, and so is a singlet where that lowers it. Each species has the spin that is lowest in ωB97M-V, which is the main method. ωB97M(2) is a double hybrid. Its second-order term can fail badly for a partly filled d shell, above all in the first row.", "thermal_terms": "An ideal gas at 1 bar, of rigid rotors with PBE0-D3(BJ)'s unscaled harmonic vibrations. The entropy of modes under about 100 cm⁻¹ is damped by Grimme's formula. Only one conformer counts, so entropies and free energies of floppy molecules are rough. All the methods share these terms, and the spin–orbit shift.", "charges_and_bond_orders": "Intrinsic charges and spin populations come from the DFT code's own form of intrinsic atomic orbitals, and bond orders are Wiberg–Mayer indices in similar orbitals.", "spin_orbit_coupling": "Its shift is that of self-consistent two-component PBE0, in a triple-zeta basis with spin–orbit core potentials on heavy atoms. A light degenerate radical has its first-order lowering instead, and a free F, Cl or Br atom has its hydride's shift plus that lowering (an atom's from the DFT code's built-in PBE atom)."}, "check_against_measurements": "This kind of step is unchecked, as the check had no such case. On 16 measured enthalpies of reductive elimination (of H2, CH4, SiH4 or a halogen, mostly from groups 13 and 14), ωB97M-V is off by a mean of 11 kJ/mol (3.7%), and passes the marks that were set beforehand.", "check_of_the_search": "Of 139 random reactions that were searched again, with 2.5 times the effort and other random starts, 0 of 263 species and 2 of 32 saddles came out over 4 kJ/mol lower. The largest fall in a barrier was 41 kJ/mol (13%). The reaction enthalpies moved by a mean of 0.1 kJ/mol (0.04%). That leaves out 1 whose repeat hadn't ended.", "products_less_reactants": {"enthalpy_at_298_K_kJ_per_mol": {"ωB97M-V": 79.8, "PBE0-D3(BJ)": 86.0, "r²SCAN-D4": 86.3, "ωB97M(2)": 90.0}, "agreement": "The 4 values agree on its sign. They span 10 kJ/mol, or 13% of ωB97M-V's.", "its_parts_kJ_per_mol": {"ωB97M-V electronic energy": 100.4, "spin–orbit shift": -0.1, "PBE0-D3(BJ) zero-point energy": -24.1, "heating to 298 K": 3.7}, "PBE0-D3(BJ)_entropy_at_298_K_J_per_mol_K": 232, "ωB97M-V_Gibbs_energy_at_1_bar_kJ_per_mol": {"298 K": 11, "500 K": -36, "700 K": -80}, "D3(BJ)_dispersion's_part_of_PBE0's_value_kJ_per_mol": 52.5}, "barrier": {"path": "One step, in the reactant's spin, in which a hydrogen moves from the ligand's β carbon to the centre, through a four-membered ring. No other mechanism was searched, and one may be faster.", "search": "It's the lowest found in 48 tries with the learned potential OrbMol-v2, refined in PBE0-D3(BJ). Only the potential's own saddle, which lies close by, was followed downhill to both sides.", "check_against_measurements": "This reaction counts as unchecked, as the check had too few cases like it. A check on 9 measured activation energies (of β-hydride elimination from alkyls of B, Al and Ga, and of the decay of SiH4, Si2H6 and GeH4) missed its marks, as only 5 gave a saddle in PBE0. With ωB97M-V added for such saddles, 9 of the same cases give one, and ωB97M-V is off by a mean of 10 kJ/mol (6.3%), and most on Si2H6, whose saddle lies under its products. Its changes between like molecules are 83% off, and too few are clear for a verdict.", "from_the_separate_reactants_to_the_saddle_without_tunnelling": {"enthalpy_at_298_K_kJ_per_mol": {"ωB97M-V": 153.8, "PBE0-D3(BJ)": 159.4, "r²SCAN-D4": 142.3, "ωB97M(2)": 154.6}, "agreement": "The 4 values agree on its sign. They span 17 kJ/mol, or 11% of ωB97M-V's.", "its_parts_kJ_per_mol": {"ωB97M-V electronic energy": 169.7, "spin–orbit shift": 0.1, "PBE0-D3(BJ) zero-point energy": -16.1, "heating to 298 K": 0.0}, "PBE0-D3(BJ)_entropy_at_298_K_J_per_mol_K": 0, "ωB97M-V_Gibbs_energy_at_1_bar_kJ_per_mol": {"298 K": 154, "500 K": 153, "700 K": 153}, "D3(BJ)_dispersion's_part_of_PBE0's_value_kJ_per_mol": 9.2}, "saddle_in_PBE0-D3(BJ)": {"imaginary_wavenumber_cm⁻¹": 523, "breaking": [{"bond": "C–H", "length_Å": 1.79, "order": 0.27}, {"bond": "W–N", "length_Å": 2.272, "order": 0.38}], "forming": [{"bond": "W–H", "length_Å": 1.881, "order": 0.41}], "moving_hydrogen's_intrinsic_charge_e": -0.26, "centre's_intrinsic_charge_e": 1.4, "atoms_Å": "W 0.000 0.000 0.000; C -2.683 -2.218 -2.032; C -1.321 -1.588 -2.298; N -0.418 -1.629 -1.164; C -0.059 -3.006 -0.847; C 0.575 -3.794 -1.988; H -2.615 -3.293 -1.854; H -3.343 -2.072 -2.890; H -3.144 -1.755 -1.158; H -1.477 -0.554 -2.576; H -0.870 -2.068 -3.177; H -0.931 -3.582 -0.507; H 0.633 -2.991 -0.007; H -0.132 -4.007 -2.791; H 1.428 -3.271 -2.421; H 0.927 -4.755 -1.605; C -0.968 3.998 1.293; C 0.108 3.011 0.847; N -0.054 1.616 1.254; C -0.411 1.555 2.666; C 0.604 2.176 3.618; H -0.962 4.183 2.368; H -1.973 3.665 1.025; H -0.796 4.956 0.797; H 1.074 3.383 1.218; H 0.168 3.038 -0.238; H -1.382 2.045 2.826; H -0.566 0.519 2.939; H 0.730 3.248 3.461; H 1.584 1.708 3.511; H 0.275 2.031 4.650; C 3.457 1.573 0.643; C 2.624 1.399 -0.617; N 1.879 0.154 -0.635; C 2.665 -0.938 -1.178; C 2.759 -0.942 -2.696; H 2.805 1.620 1.515; H 4.041 2.496 0.598; H 4.151 0.741 0.780; H 3.278 1.452 -1.496; H 1.931 2.234 -0.708; H 2.248 -1.886 -0.845; H 3.678 -0.887 -0.754; H 1.777 -1.123 -3.133; H 3.435 -1.730 -3.039; H 3.135 0.008 -3.080; C -1.914 -1.734 2.990; C -0.970 -2.188 1.886; N 0.055 -1.212 1.548; C 1.118 -1.147 2.538; C 2.148 -2.254 2.366; H -1.392 -1.508 3.922; H -2.640 -2.522 3.204; H -2.460 -0.842 2.678; H -0.509 -3.143 2.174; H -1.565 -2.376 0.995; H 1.620 -0.185 2.440; H 0.711 -1.189 3.556; H 2.906 -2.192 3.150; H 1.693 -3.244 2.422; H 2.649 -2.161 1.401; C -3.047 1.541 -2.046; C -1.814 1.597 -1.201; N -0.570 1.496 -1.613; C -0.234 1.378 -3.018; C 0.455 2.644 -3.500; H -3.915 1.361 -1.413; H -3.015 0.778 -2.821; H -3.184 2.511 -2.535; H -1.869 0.179 -0.112; H -1.956 2.093 -0.250; H 0.440 0.531 -3.150; H -1.113 1.193 -3.643; H 0.735 2.550 -4.552; H 1.358 2.836 -2.920; H -0.203 3.509 -3.397"}}, "rates": {"method": "Transition-state theory for this one path, with no tunnelling or recrossing. It's capped where the step or its reverse would outrun the collisions of hard spheres 5 Å across. It's the forward rate alone, in the high-pressure limit, so a small molecule at a reactor's pressure can be far slower, and a surface far faster. The rates aren't checked against measurements, and an error of 10 kJ/mol changes one 8-fold at 300 °C. The methods share their entropies, whose error can be tenfold too, and isn't in the spread.", "200 °C": {"log10_of_the_rate_per_s": {"ωB97M-V": -4.0, "PBE0-D3(BJ)": -4.6, "r²SCAN-D4": -2.7, "ωB97M(2)": -4.0}, "spread_across_methods_in_powers_of_ten": 1.9, "in_ωB97M-V": {"set_by": "the saddle", "ΔH_kJ_per_mol": 154, "log10_of_the_prefactor_of_exp(−ΔH/RT)_per_s": 13.0}}, "300 °C": {"log10_of_the_rate_per_s": {"ωB97M-V": -0.9, "PBE0-D3(BJ)": -1.4, "r²SCAN-D4": 0.1, "ωB97M(2)": -1.0}, "spread_across_methods_in_powers_of_ten": 1.6, "in_ωB97M-V": {"set_by": "the saddle", "ΔH_kJ_per_mol": 154, "log10_of_the_prefactor_of_exp(−ΔH/RT)_per_s": 13.1}}, "400 °C": {"log10_of_the_rate_per_s": {"ωB97M-V": 1.2, "PBE0-D3(BJ)": 0.8, "r²SCAN-D4": 2.1, "ωB97M(2)": 1.2}, "spread_across_methods_in_powers_of_ten": 1.3, "in_ωB97M-V": {"set_by": "the saddle", "ΔH_kJ_per_mol": 154, "log10_of_the_prefactor_of_exp(−ΔH/RT)_per_s": 13.2}}}, "species": [{"species": "W(NEt2)5", "name": "pentakis(diethylamido)tungsten", "formula": "C20H50N5W", "spin": "doublet", "⟨S²⟩_in_ωB97M-V": 0.756, "starts_relaxed": {"by the learned potential": 104, "by DFT, until clearly higher": 1}, "in_PBE0-D3(BJ)": {"bonds_to_the_centre": [{"ligand": "NEt2", "count": 2, "distances_Å": {"W–N": 2.035}, "bond_order": 0.87, "relaxed_force_constant_N_per_m": 265, "ligand's_intrinsic_charge_e": -0.33}, {"ligand": "NEt2", "count": 1, "distances_Å": {"W–N": 1.956}, "bond_order": 1.05, "relaxed_force_constant_N_per_m": 329, "ligand's_intrinsic_charge_e": -0.21}, {"ligand": "NEt2", "count": 2, "distances_Å": {"W–N": 2.021}, "bond_order": 0.85, "relaxed_force_constant_N_per_m": 260, "ligand's_intrinsic_charge_e": -0.32}], "angles_degrees": {"N–W–N": [87, 88, 89, 91, 96, 104, 105, 151, 169]}, "centre's_charge_e": {"intrinsic": 1.47, "Bader": 2.44}, "centre's_intrinsic_spin_population": 0.92, "dipole_moment_D": 0.37, "highest_filled_level_eV": -4.1, "orbital_gap_eV": 3.21, "zero_point_energy_kJ_per_mol": 1835.3, "entropy_at_298_K_J_per_mol_K": 884, "strongest_harmonic_infrared_bands_[cm⁻¹,km/mol]": [[1042, 278], [2958, 199], [2992, 212], [3047, 275], [3127, 179]], "atoms_Å": "W 0.000 0.000 0.000; C -2.634 -2.050 -2.497; C -1.178 -1.614 -2.407; N -0.626 -1.621 -1.060; C -0.593 -2.993 -0.558; C 0.182 -3.979 -1.423; H -2.774 -3.094 -2.211; H -2.997 -1.945 -3.522; H -3.264 -1.437 -1.849; H -1.072 -0.615 -2.809; H -0.578 -2.266 -3.054; H -1.612 -3.380 -0.416; H -0.130 -2.975 0.420; H -0.323 -4.223 -2.358; H 1.173 -3.590 -1.667; H 0.313 -4.913 -0.872; C -2.168 3.251 1.349; C -0.745 2.870 0.960; N -0.366 1.506 1.309; C -0.126 1.455 2.748; C 1.284 1.874 3.135; H -2.319 3.237 2.429; H -2.890 2.565 0.905; H -2.398 4.261 1.001; H -0.054 3.569 1.452; H -0.603 3.016 -0.106; H -0.841 2.106 3.264; H -0.306 0.453 3.122; H 1.529 2.868 2.754; H 2.009 1.170 2.731; H 1.395 1.897 4.222; C 3.810 1.640 0.245; C 2.581 1.434 -0.627; N 1.905 0.167 -0.407; C 2.699 -1.010 -0.710; C 2.920 -1.216 -2.201; H 3.565 1.528 1.301; H 4.203 2.647 0.092; H 4.609 0.939 0.003; H 2.881 1.552 -1.678; H 1.863 2.228 -0.421; H 2.182 -1.880 -0.309; H 3.668 -0.965 -0.197; H 1.960 -1.313 -2.711; H 3.499 -2.125 -2.380; H 3.466 -0.385 -2.651; C -2.235 -1.229 1.927; C -0.873 -1.724 2.373; N 0.248 -1.189 1.616; C 1.499 -1.527 2.273; C 1.860 -3.009 2.288; H -2.323 -0.147 2.032; H -3.015 -1.695 2.533; H -2.428 -1.489 0.883; H -0.738 -1.487 3.441; H -0.877 -2.822 2.329; H 2.301 -0.968 1.793; H 1.459 -1.177 3.317; H 2.820 -3.149 2.791; H 1.121 -3.608 2.821; H 1.952 -3.409 1.276; C -2.761 1.441 -2.925; C -2.045 1.525 -1.582; N -0.635 1.150 -1.529; C 0.123 1.644 -2.664; C 0.244 3.160 -2.744; H -3.814 1.684 -2.771; H -2.714 0.451 -3.375; H -2.366 2.160 -3.644; H -2.581 0.900 -0.857; H -2.177 2.555 -1.226; H 1.114 1.199 -2.630; H -0.327 1.286 -3.600; H 0.805 3.447 -3.637; H 0.766 3.563 -1.875; H -0.733 3.644 -2.800"}}, {"species": "WH(NEt2)4", "name": "tetrakis(diethylamido)hydridotungsten", "formula": "C16H41N4W", "spin": "doublet", "⟨S²⟩_in_ωB97M-V": 0.757, "starts_relaxed": {"by the learned potential": 72, "by DFT, until clearly higher": 3}, "in_PBE0-D3(BJ)": {"bonds_to_the_centre": [{"ligand": "H", "count": 1, "distances_Å": {"W–H": 1.705}, "bond_order": 0.79, "relaxed_force_constant_N_per_m": 213, "ligand's_intrinsic_charge_e": -0.23}, {"ligand": "NEt2", "count": 1, "distances_Å": {"W–N": 1.923}, "bond_order": 1.08, "relaxed_force_constant_N_per_m": 408, "ligand's_intrinsic_charge_e": -0.18}, {"ligand": "NEt2", "count": 1, "distances_Å": {"W–N": 2.033}, "bond_order": 0.83, "relaxed_force_constant_N_per_m": 273, "ligand's_intrinsic_charge_e": -0.35}, {"ligand": "NEt2", "count": 2, "distances_Å": {"W–N": 1.986}, "bond_order": 0.95, "relaxed_force_constant_N_per_m": 314, "ligand's_intrinsic_charge_e": -0.27}], "angles_degrees": {"H–W–N": [79, 81, 104, 138], "N–W–N": [89, 90, 103, 106, 118, 147]}, "centre's_charge_e": {"intrinsic": 1.31, "Bader": 2.27}, "centre's_intrinsic_spin_population": 0.9, "dipole_moment_D": 1.7, "highest_filled_level_eV": -3.87, "orbital_gap_eV": 3.31, "zero_point_energy_kJ_per_mol": 1483.2, "entropy_at_298_K_J_per_mol_K": 785, "strongest_harmonic_infrared_bands_[cm⁻¹,km/mol]": [[1041, 161], [1968, 144], [2921, 218], [3041, 151], [3123, 238]], "atoms_Å": "W 0.000 0.000 0.000; H 1.330 0.516 -0.934; C -0.489 -3.395 1.759; C 0.648 -2.761 0.977; N 0.753 -1.318 1.181; C 1.419 -0.961 2.433; C 2.931 -1.076 2.344; H -0.514 -4.473 1.588; H -1.448 -2.978 1.448; H -0.385 -3.232 2.833; H 0.512 -2.948 -0.087; H 1.597 -3.226 1.265; H 1.042 -1.602 3.239; H 1.147 0.061 2.690; H 3.314 -0.406 1.574; H 3.388 -0.806 3.299; H 3.251 -2.090 2.099; C -2.056 1.939 -1.783; C -2.816 1.239 -0.673; N -1.984 0.411 0.163; C -2.622 0.039 1.404; C -3.774 -0.944 1.242; H -1.601 1.222 -2.467; H -1.261 2.567 -1.377; H -2.732 2.574 -2.359; H -3.310 2.003 -0.045; H -3.643 0.665 -1.121; H -1.874 -0.406 2.069; H -2.997 0.937 1.929; H -3.437 -1.857 0.746; H -4.581 -0.518 0.644; H -4.190 -1.214 2.216; C 0.806 -0.256 -3.719; C 0.701 -1.309 -2.629; N -0.357 -1.032 -1.659; C -1.638 -1.520 -2.156; C -1.836 -3.012 -1.933; H 1.061 0.709 -3.278; H -0.136 -0.144 -4.261; H 1.578 -0.520 -4.445; H 0.524 -2.290 -3.089; H 1.657 -1.381 -2.107; H -2.437 -0.988 -1.647; H -1.733 -1.301 -3.228; H -1.861 -3.238 -0.866; H -1.037 -3.604 -2.383; H -2.781 -3.342 -2.372; C 1.814 3.356 -0.473; C 1.705 2.406 0.709; N 0.393 1.773 0.820; C -0.537 2.676 1.490; C -0.479 2.552 3.005; H 2.791 3.842 -0.495; H 1.052 4.137 -0.433; H 1.682 2.800 -1.404; H 2.471 1.636 0.618; H 1.922 2.951 1.637; H -1.549 2.467 1.153; H -0.320 3.714 1.207; H -0.783 1.552 3.318; H -1.148 3.274 3.480; H 0.529 2.733 3.384"}}, {"species": "EtN=CHMe", "name": "N-ethylethanimine", "formula": "C4H9N", "smiles": "CC=NCC", "spin": "singlet"}], "run_times": ["search over shapes, conformers and spins, with the learned potential OrbMol-v2, 3 runs (14 to 76 atoms): 39 to 3,668 s each on 4 vCPUs (AMD EPYC).", "PBE0-D3(BJ) relaxations and vibrations, in the DFT code (76 atoms): 172 s on one H200.", "single points in four functionals, with PBE0's charges and bond orders, in the DFT code, 2 runs (76 atoms): 88 to 93 s each on one H200.", "PBE0-D3(BJ) relaxations and vibrations, in the DFT code (62 atoms): 3,447 s on 32 vCPUs (AMD EPYC).", "single points in four functionals, with PBE0's charges and bond orders, in the DFT code (62 atoms): 851 s on 32 vCPUs (AMD EPYC).", "PBE0-D3(BJ) relaxations and vibrations, in the DFT code (14 atoms): 23 s on 4 vCPUs (AMD EPYC).", "single points in four functionals, with PBE0's charges and bond orders, in the DFT code (14 atoms): 47 s on 4 vCPUs (AMD EPYC).", "PBE0 single points without and with spin–orbit coupling, in the DFT code, 3 runs (62 to 76 atoms): 414 to 1,991 s each on 32 vCPUs (AMD EPYC, Intel Xeon).", "PBE0 single points without and with spin–orbit coupling, in the DFT code (14 atoms): 5 s on 4 vCPUs (AMD EPYC).", "search for the saddle point, with the learned potential OrbMol-v2 (76 atoms): 4,728 s on 4 vCPUs (Intel Xeon).", "PBE0-D3(BJ) saddle search and vibrations, in the DFT code (76 atoms): 184 s on one H200."]}